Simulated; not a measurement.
{"material": "amorphous SiO₂/largely crystalline HfO₂ with an oxide layer of 50% Bi and 50% Sc, at 3.6×10¹⁴ cations/cm²", "family": "thinner and thicker dipole layers between amorphous silica and largely crystalline hafnia", "design": {"dopant": "Sc", "codopant": "Bi", "share": 50, "cations": 4}, "added_cations_1e14_per_cm2": {"Bi": 1.81, "Sc": 1.81}, "method": "Learned potentials made this structure. NEP89 quenched the two films, and PET-MAD relaxed them, and then, with every mass set to 25 u, melted the middle of the stack at 5000 K, held it at 3200 K for 4.5 ps, cooled it to 1400 K in 9 ps and then to 100 K, and relaxed it. r²SCAN at 500 eV (PAW, Γ point, dipole correction) then relaxed it for up to 12 steps, towards 0.12 eV/Å. Atoms tagged 0 stayed where the potentials put them, and those tagged 2 moved as one body. The undoped stacks' and crystalline oxides' values were calculated beforehand in the DFT code, with the same PAW files. A threshold shift is the vacuum step of a blank, which is the same stack with a layer of HfO₂, less this stack's. The blank's layer has as many cations as this one. What HSE06 adds to the blank is taken from a blank with eight. No cell was tested for whether bonds still join the silica to the hafnia.", "check_against_measurements": "At this dose the method failed its check. With La, Al and Y, mean shifts from the blank were 0.165 V off, where predicting no shift gives 0.166, though the three came out in the measured order. From the stack with no layer, which wasn't the check's zero, they were 0.05 V off. The measured values were interpolated or scaled from other doses, and the other elements and quantities are unchecked at this one. No measured shift was compared for Bi. Measured with Sc alone, in other stacks: −0.05 V for a whole film of its oxide, with fixed charge taken out (Adachi et al., ECS Transactions 11(4), 157, 2007).", "limits": "There is no silicon channel, gate metal or fixed charge, and the layer was put at the interface by hand. The potentials have no explicit long-range electrostatics. PET-MAD's energies favour large dipoles more than r²SCAN's do, so it probably exaggerates differences between layers. The slab's free faces can set its gap. The melt's height is fixed by an assumed volume for each oxide, which the added thickness mostly repeats.", "note": "This is one small glass. Its step scatters from glass to glass by 0.6 to 1.2 V, depending on the layer, so only the mean of many is a prediction. A state's shares are as the DFT code divides it among the atoms, and another division would give other shares.", "zero_of_the_shifts": "The blank only adds HfO₂ to HfO₂, which should shift nothing, yet its vacuum step lies 0.21 ± 0.05 V from that of the stack with no layer, for an unknown cause. So the zero of these shifts is unsure by about that much, and those from the blank were mostly more negative than the measured ones.", "threshold_shift_of_all_cells_V": {"mean": -0.332, "standard_error": 0.062, "cells": 126, "mean_from_the_stack_with_no_layer": -0.119}, "r2SCAN": {"vacuum_step_hafnia_less_silica_eV": -1.2, "slab_gap_eV": 3.849, "highest_filled_state_shares": {"O": 0.93, "Si": 0.0, "Hf": 0.07, "Sc": 0.0, "Bi": 0.0}, "lowest_empty_state_shares": {"O": 0.41, "Si": 0.02, "Hf": 0.11, "Sc": 0.01, "Bi": 0.46}, "threshold_shift_V": 0.14, "largest_force_left_eV_per_angstrom": 1.11, "dopants": {"Bi": {"effective_coordination_number": 3.43, "oxygen_bond_angstrom": 2.183, "share_of_its_oxygens_on_Si": 0.75, "share_of_its_oxygens_on_Hf": 0.5}, "Sc": {"effective_coordination_number": 4.83, "oxygen_bond_angstrom": 2.054, "share_of_its_oxygens_on_Si": 0.73, "share_of_its_oxygens_on_Hf": 0.36}}, "Si_O_Si_bridges": 40, "oxygens_on_one_Si": 15, "O_O_bonds": 0}, "structure_from_the_learned_potentials": {"cell_angstrom": [10.5, 10.5, 28.0], "elements": "O O Si O O O O Si Si O O Si O O O Si O O Si Si Si O O Si O O O Si O O Si Si O O O O O Si Si O O O Si Si O O Si O O Si O O O O O O O O O Si O Si Si O O O O Si Si O O Si Hf O O O Hf Hf O O O Hf O Hf O Hf Hf O O Hf Hf O O O O Hf O O O O Hf Hf O Hf Hf O O O O O O O O O Hf Hf Hf Hf O O O O O Hf O O Hf O O O O Hf O O O Hf Hf O O O Hf O O O O Sc Sc Bi O O O O Bi O", "tags": "1000101110101100011011011111001100111011010100010001010111100101000010001122121211112122222221222112121221121122111212221221111111121222112212211111111111", "positions_angstrom": [[9.62, 2.538, 13.542], [0.514, 7.755, 8.08], [7.578, 5.099, 6.118], [5.448, 2.96, 7.472], [10.273, 9.333, 10.464], [6.96, 9.418, 5.901], [1.938, 7.857, 10.867], [9.478, 1.077, 12.986], [2.677, 0.456, 9.611], [1.35, 4.02, 5.534], [1.501, 6.325, 14.71], [0.034, 3.964, 6.518], [1.21, 1.089, 9.956], [8.404, 3.614, 16.954], [3.249, 5.728, 5.764], [6.077, 6.374, 8.372], [7.47, 6.648, 5.544], [10.174, 6.645, 10.075], [10.219, 0.438, 10.136], [3.808, 7.034, 6.528], [5.098, 3.194, 11.056], [6.104, 2.044, 10.395], [5.039, 7.69, 5.699], [6.848, 1.041, 14.357], [1.76, 5.537, 12.115], [9.366, 1.075, 11.342], [6.028, 9.901, 10.771], [5.656, 5.968, 11.38], [6.71, 7.757, 7.805], [0.316, 5.029, 7.71], [6.163, 0.573, 9.775], [1.508, 0.217, 14.435], [4.504, 6.445, 7.902], [2.979, 3.756, 7.605], [8.111, 0.339, 13.596], [0.265, 0.149, 13.381], [2.588, 0.412, 17.268], [4.164, 3.02, 8.429], [0.763, 6.12, 13.279], [6.141, 0.351, 15.685], [4.05, 3.232, 5.281], [2.013, 5.805, 9.402], [5.555, 2.891, 5.866], [0.303, 7.895, 10.987], [9.461, 0.794, 8.712], [3.743, 1.508, 8.838], [9.966, 0.881, 7.183], [5.285, 6.094, 14.905], [0.534, 10.145, 6.87], [2.902, 4.169, 6.014], [2.411, 9.718, 8.609], [6.322, 6.282, 9.948], [6.595, 4.036, 5.354], [3.89, 2.657, 11.962], [0.008, 2.388, 6.906], [6.327, 6.822, 12.571], [4.5, 8.396, 13.522], [4.079, 6.301, 11.194], [3.401, 10.443, 10.904], [0.559, 6.25, 8.721], [9.084, 4.483, 5.952], [5.639, 7.379, 13.978], [1.488, 8.949, 7.524], [4.45, 3.888, 9.74], [8.576, 0.774, 6.372], [6.12, 1.372, 5.691], [6.996, 5.216, 7.654], [7.029, 0.372, 6.627], [2.505, 6.32, 10.878], [2.605, 8.134, 6.638], [6.599, 0.377, 8.252], [6.583, 7.89, 6.181], [1.639, 2.474, 17.095], [3.008, 9.022, 19.056], [6.526, 5.635, 22.711], [1.607, 0.387, 20.905], [4.321, 3.877, 18.484], [2.718, 9.134, 21.186], [5.639, 3.731, 16.738], [9.384, 3.886, 20.706], [5.578, 1.086, 13.309], [1.683, 5.562, 16.625], [8.143, 9.109, 19.071], [9.502, 3.838, 18.604], [4.083, 2.137, 22.675], [1.805, 8.901, 17.267], [0.131, 0.384, 22.292], [4.137, 0.388, 20.711], [9.332, 2.137, 22.666], [2.721, 2.137, 21.195], [7.968, 5.634, 21.183], [9.33, 5.64, 22.662], [6.527, 9.13, 22.711], [2.872, 2.289, 19.015], [1.274, 2.135, 22.719], [5.382, 0.382, 22.296], [4.134, 3.884, 20.711], [0.542, 7.088, 17.381], [0.194, 9.357, 18.44], [6.853, 3.883, 20.904], [4.362, 7.235, 18.556], [5.381, 7.382, 22.289], [0.797, 4.434, 18.2], [5.382, 3.883, 22.296], [7.969, 2.134, 21.188], [8.607, 5.698, 18.929], [3.103, 5.639, 19.06], [1.604, 3.885, 20.905], [5.555, 5.49, 18.528], [5.417, 9.62, 18.15], [9.381, 7.384, 20.7], [6.854, 0.384, 20.901], [0.045, 1.903, 18.136], [8.145, 0.394, 17.076], [6.986, 2.175, 17.082], [0.129, 3.885, 22.294], [6.836, 9.223, 16.809], [2.718, 5.637, 21.189], [1.273, 5.638, 22.713], [9.385, 0.389, 20.704], [0.59, 3.96, 15.838], [4.132, 7.382, 20.705], [6.526, 2.131, 22.715], [4.039, 0.448, 18.636], [8.576, 8.071, 16.765], [8.138, 2.138, 19.072], [9.354, 0.361, 18.635], [5.39, 1.96, 18.408], [2.964, 0.351, 13.615], [1.357, 9.435, 15.395], [1.58, 1.644, 15.22], [0.129, 7.384, 22.286], [7.283, 2.463, 14.981], [1.6, 7.385, 20.894], [4.084, 9.133, 22.661], [7.968, 9.134, 21.181], [6.377, 5.567, 16.491], [6.84, 8.253, 14.754], [6.852, 7.384, 20.894], [1.275, 9.132, 22.711], [9.432, 7.542, 18.518], [9.333, 9.136, 22.656], [4.082, 5.638, 22.666], [9.877, 5.368, 13.611], [5.941, 7.426, 17.19], [9.295, 3.886, 14.904], [4.549, 9.956, 12.358], [3.832, 2.256, 13.997], [8.092, 5.659, 15.458], [0.108, 7.537, 12.571], [5.906, 4.392, 11.769], [3.058, 3.968, 16.866], [8.899, 7.424, 14.702], [3.088, 7.313, 16.988]]}, "structure_after_r2SCAN": {"cell_angstrom": [10.5, 10.5, 28.0], "elements": "O O Si O O O O Si Si O O Si O O O Si O O Si Si Si O O Si O O O Si O O Si Si O O O O O Si Si O O O Si Si O O Si O O Si O O O O O O O O O Si O Si Si O O O O Si Si O O Si Hf O O O Hf Hf O O O Hf O Hf O Hf Hf O O Hf Hf O O O O Hf O O O O Hf Hf O Hf Hf O O O O O O O O O Hf Hf Hf Hf O O O O O Hf O O Hf O O O O Hf O O O Hf Hf O O O Hf O O O O Sc Sc Bi O O O O Bi O", "tags": "1000101110101100011011011111001100111011010100010001010111100101000010001122121211112122222221222112121221121122111212221221111111121222112212211111111111", "positions_angstrom": [[9.498, 2.677, 13.415], [0.514, 7.755, 8.08], [7.578, 5.099, 6.118], [5.448, 2.96, 7.472], [10.314, 9.376, 10.465], [6.96, 9.418, 5.901], [2.017, 7.858, 10.786], [9.431, 1.229, 12.813], [2.677, 0.471, 9.596], [1.35, 4.02, 5.534], [1.532, 6.234, 14.666], [0.034, 3.964, 6.518], [1.213, 1.105, 9.958], [8.011, 3.994, 16.601], [3.249, 5.728, 5.764], [6.077, 6.374, 8.372], [7.47, 6.648, 5.544], [10.214, 6.685, 10.093], [10.214, 0.473, 10.126], [3.808, 7.034, 6.528], [5.166, 3.199, 11.026], [6.13, 2.01, 10.384], [5.039, 7.69, 5.699], [6.824, 1.128, 14.14], [1.735, 5.567, 12.068], [9.226, 1.176, 11.192], [6.092, 9.834, 10.755], [5.676, 5.944, 11.37], [6.71, 7.757, 7.805], [0.316, 5.029, 7.71], [6.232, 0.532, 9.795], [1.492, 0.388, 14.083], [4.504, 6.445, 7.902], [2.979, 3.756, 7.605], [8.164, 0.406, 13.54], [0.332, 0.396, 12.951], [2.475, 0.622, 16.785], [4.164, 3.02, 8.429], [0.791, 6.19, 13.255], [5.989, 0.606, 15.503], [4.05, 3.232, 5.281], [2.013, 5.788, 9.373], [5.555, 2.891, 5.866], [0.39, 7.948, 10.962], [9.461, 0.794, 8.712], [3.743, 1.508, 8.838], [9.966, 0.881, 7.183], [5.231, 6.212, 15.026], [0.534, 10.145, 6.87], [2.902, 4.169, 6.014], [2.411, 9.718, 8.609], [6.345, 6.332, 9.952], [6.595, 4.036, 5.354], [3.944, 2.769, 11.967], [0.008, 2.388, 6.906], [6.234, 6.822, 12.616], [4.189, 8.215, 13.318], [4.089, 6.164, 11.146], [3.444, 10.471, 10.864], [0.559, 6.25, 8.721], [9.084, 4.483, 5.952], [5.401, 7.412, 13.972], [1.488, 8.949, 7.524], [4.499, 3.888, 9.719], [8.576, 0.774, 6.372], [6.12, 1.372, 5.691], [6.996, 5.216, 7.654], [7.029, 0.372, 6.627], [2.521, 6.298, 10.842], [2.605, 8.134, 6.638], [6.599, 0.377, 8.252], [6.583, 7.89, 6.181], [1.5, 2.545, 16.663], [2.812, 9.285, 18.649], [6.298, 5.863, 22.248], [1.379, 0.615, 20.442], [4.144, 4.058, 18.095], [2.49, 9.362, 20.724], [5.449, 3.923, 16.476], [9.156, 4.113, 20.243], [5.615, 1.0, 13.06], [1.68, 5.86, 16.715], [7.958, 9.374, 18.553], [9.402, 4.147, 18.099], [3.856, 2.365, 22.212], [1.644, 9.13, 16.88], [-0.096, 0.611, 21.829], [3.909, 0.615, 20.248], [9.105, 2.364, 22.203], [2.493, 2.364, 20.732], [7.74, 5.862, 20.72], [9.103, 5.867, 22.199], [6.3, 9.358, 22.248], [2.7, 2.457, 18.596], [1.047, 2.363, 22.256], [5.155, 0.609, 21.833], [3.907, 4.112, 20.248], [0.425, 7.474, 16.971], [0.043, 9.646, 18.068], [6.626, 4.11, 20.441], [4.361, 7.552, 18.145], [5.153, 7.61, 21.826], [0.484, 5.292, 18.276], [5.154, 4.111, 21.834], [7.742, 2.362, 20.725], [8.247, 5.976, 18.354], [2.934, 5.877, 18.48], [1.376, 4.113, 20.442], [5.36, 5.681, 18.318], [5.197, 9.69, 17.755], [9.154, 7.611, 20.236], [6.626, 0.611, 20.438], [-0.013, 2.251, 17.997], [8.134, 0.668, 16.596], [6.789, 2.352, 16.79], [-0.099, 4.112, 21.831], [6.801, 9.417, 16.539], [2.49, 5.864, 20.726], [1.046, 5.865, 22.25], [9.158, 0.616, 20.241], [0.053, 3.954, 16.101], [3.904, 7.61, 20.242], [6.299, 2.359, 22.252], [3.869, 0.623, 18.212], [8.581, 8.346, 16.201], [7.93, 2.351, 18.603], [9.265, 0.652, 18.205], [5.223, 2.106, 18.073], [3.044, 0.343, 13.513], [1.115, 9.663, 15.048], [1.538, 1.898, 14.741], [-0.099, 7.612, 21.823], [7.096, 2.639, 14.628], [1.373, 7.613, 20.431], [3.856, 9.36, 22.198], [7.74, 9.361, 20.718], [6.525, 5.651, 16.506], [6.478, 8.534, 14.578], [6.624, 7.612, 20.431], [1.048, 9.359, 22.248], [9.261, 7.786, 18.026], [9.105, 9.363, 22.193], [3.854, 5.865, 22.203], [9.827, 5.549, 13.482], [6.161, 7.572, 17.124], [9.037, 4.099, 14.696], [4.54, 9.846, 12.276], [3.955, 2.224, 13.952], [7.94, 5.928, 15.079], [0.256, 7.662, 12.564], [6.053, 4.377, 11.697], [2.792, 4.061, 16.524], [8.574, 7.619, 14.115], [3.029, 7.622, 16.638]]}, "run_times": ["melt and quench of 2 cells with the learned potential PET-MAD, 64 runs (154 atoms): 2,175 to 4,203 s each on 4 vCPUs (AMD EPYC, Intel Xeon).", "r²SCAN relaxation, 128 runs (154 atoms): 75 to 1,168 s each on 16 vCPUs (AMD EPYC, Intel Xeon).", "HSE06 single point, 4 runs (154 atoms): 345 to 671 s each on 16 vCPUs (AMD EPYC, Intel Xeon)."]}